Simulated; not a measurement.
{"formula": "LiBaUSe3", "space_group": "P2_1/m", "property": "band gap", "method": {"name": "HSE06, without phonons or spin–orbit coupling", "program": "dft", "known_error": "We have no test on such magnets, and in our tests on four magnetic dioxides of actinides HSE06 missed the measured gap by 0.3 eV on average."}, "notes": ["Whether the gap is direct is judged in the zone of the magnetic cell, which is twice as large as the crystal's primitive cell and folds its bands.", "HSE06 with spin–orbit coupling isn't set up here for magnets.", "Spin–orbit coupling, which is left out, splits a partly filled f shell, and may change this gap markedly.", "The remaining notes are on the crystal's structure and ground state.", "A partly filled 5f shell has several states in r²SCAN, and a calculation can end in one that is up to 0.1 eV per atom above the lowest, with another gap and another ranking of the magnetic orders.", "The ground state's moments on uranium are the spins alone, without the orbital moments that spin–orbit coupling brings. The real moments on uranium, and their order, may be quite different, or they may vanish.", "r²SCAN puts the filled 5f levels of uranium too high and the empty ones too low, which can close a gap.", "r²SCAN+rVV10 can give a metal moments that are too large, or that the real one lacks, and can choose the wrong order."], "caution": "The crystal's structure or ground state is in some doubt; see the notes after the results.", "structure": {"cell": {"a": 8.923, "b": 4.267, "c": 9.274, "beta": 103.78}, "sites": [["Li", "2e", 0.0854, 0.25, 0.0901], ["Ba", "2e", 0.1881, 0.25, 0.7389], ["U", "2e", 0.6694, 0.25, 0.6616], ["Se", "2e", 0.1112, 0.25, 0.3675], ["Se", "2e", 0.5567, 0.25, 0.3327], ["Se", "2e", 0.7953, 0.25, 0.9821]], "relaxed_in": "r²SCAN+rVV10", "starting_structure": "a calculated one from the Alexandria database"}, "values": {"band_gap_eV": 0.19, "gap_type": "direct", "least_direct_gap_eV": 0.19, "band_gap_with_spin_orbit_eV": null}, "ground_state": {"method": "r²SCAN+rVV10", "program": "dft", "energy_above_hull_meV_per_atom": 23, "band_gap_eV": 0.0, "band_gap_with_spin_orbit_eV": 0.0, "magnetic_order": "antiferromagnetic"}, "notes_on_the_results": {"notes": ["The remaining notes are on the crystal's structure and ground state.", "The ground state's bands, in r²SCAN+rVV10, touch or overlap only slightly, and that functional can close a real gap."]}, "run_times": {"this_property": ["HSE06 single point with band energies, 4 runs (24 atoms, 18 k-points, spin-polarised): from 47 min to 59 min (both of those: bands at 8 k-points) on 32 vCPUs (Intel Xeon), summing to 3.5 h.", "PBEsol+U single point, 2 runs (24 atoms, 4 k-points, spin-polarised): 56 s to 9.9 min each on 4 vCPUs (Intel Xeon).", "PBEsol+U search for the lowest filling of the orbitals (24 atoms, 4 k-points, spin-polarised, light settings): 13 min on 4 vCPUs (Intel Xeon).", "Together these used 114 vCPU-hours."]}}